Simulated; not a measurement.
{"formula": "SrFeOS", "space_group": "P2_1/m", "property": "band gap", "method": {"name": "HSE06, without phonons or spin–orbit coupling", "program": "dft", "known_error": "In our tests on 44 magnetic insulators of 3d metals, HSE06 missed the measured gap, mostly an edge of absorption, by 0.7 eV on average, and was usually too wide."}, "notes": ["Whether the gap is direct is judged in the zone of the magnetic cell, which is twice as large as the crystal's primitive cell and folds its bands.", "Excitations within a partly filled d shell can absorb light far below this gap.", "The remaining notes are on the crystal's structure and ground state.", "r²SCAN can choose the wrong magnetic order, or give one to a crystal that really has none.", "r²SCAN puts the magnetic metals Cr, Fe and Co too low in energy beside many of their compounds, so this crystal's energy above the hull may be too high."], "caution": "The crystal's structure or ground state is in some doubt; see the notes after the results.", "structure": {"cell": {"a": 3.746, "b": 4.471, "c": 8.614, "beta": 96.86}, "sites": [["Sr", "2e", 0.1865, 0.25, 0.3108], ["Fe", "2e", 0.2647, 0.25, 0.9417], ["O", "2e", 0.7853, 0.25, 0.0307], ["S", "2e", 0.295, 0.25, 0.6641]], "relaxed_in": "r²SCAN", "starting_structure": "a calculated one from the Open Quantum Materials Database"}, "values": {"band_gap_eV": 2.65, "gap_type": "indirect", "least_direct_gap_eV": 2.86}, "ground_state": {"method": "r²SCAN", "program": "dft", "energy_above_hull_meV_per_atom": 220, "band_gap_eV": 0.96, "magnetic_order": "antiferromagnetic", "kind_of_order_is_decided_in_this_method": false}, "notes_on_the_results": {"notes": ["The remaining notes are on the crystal's structure and ground state.", "The crystal's relaxation began in space group P4/nmm with 8 atoms in the primitive cell, and didn't keep that symmetry.", "The magnetic order is undecided, since the states that were compared may fill their orbitals differently.", "Against the structure on which the magnetic orders were first compared, the lowest one's relaxation strains the crystal by up to 12.2% and shifts atoms by up to 0.30 Å."]}, "run_times": {"this_property": ["HSE06 single point with band energies (16 atoms, 45 k-points, bands at 9 k-points, spin-polarised): 92 s on 16 vCPUs (AMD EPYC)."]}}